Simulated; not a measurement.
{"formula": "TiCo", "space_group": "Pm-3m", "property": "relaxed structure and ground state", "method": {"name": "r²SCAN", "program": "dft", "in_general": "The crystal is relaxed with density functional theory in a plane-wave PAW code, using r²SCAN, a meta-GGA functional, with spin. DFT starts from a learned potential's guess (PET-MAD or PET-OMat) where that lies near the starting structure, and from the starting structure too where the guess goes far. A few collinear magnetic orders are tried wherever a moment survives, and the relaxation keeps the starting symmetry unless such an order lowers it. All this is at 0 K, for perfectly ordered crystals, without zero-point energy, spin–orbit coupling, a Hubbard U or long-range dispersion forces.", "caveats": ["In our tests r²SCAN made most magnetic metals' net moments too large, a few by over half. A weak moment can be several times too large, and even a large one may not be real.", "r²SCAN puts the magnetic metals Cr, Fe and Co too low in energy beside many of their compounds, so one that has been made can seem unstable, most of all where that element is among its competing phases. In our tests, the formation energies of CoSb, Co₂P, Zr₂Co, HfCo₂, FeGe, FeSi and Cr₃Si lay about 0.1 to 0.2 eV per atom above measured ones, but those of Pt's alloys with Cr or Fe (CrPt₃, FePt, FePt₃ and Fe₃Pt) lay about as far below."]}, "notes": ["r²SCAN puts the magnetic metals Cr, Fe and Co too low in energy beside many of their compounds, so one that has been made can seem unstable, most of all where that element is among its competing phases. In our tests, the formation energies of CoSb, Co₂P, Zr₂Co, HfCo₂, FeGe, FeSi and Cr₃Si lay about 0.1 to 0.2 eV per atom above measured ones, but those of Pt's alloys with Cr or Fe (CrPt₃, FePt, FePt₃ and Fe₃Pt) lay about as far below.", "In our tests r²SCAN made most magnetic metals' net moments too large, a few by over half. A weak moment can be several times too large, and even a large one may not be real."], "structure": {"cell": {"a": 2.988}, "sites": [["Ti", "1a", 0, 0, 0], ["Co", "1b", 0.5, 0.5, 0.5]], "relaxed_in": "r²SCAN", "starting_structure": "a calculated one from the Materials Project", "before_relaxation": {"space_group": "Pm-3m", "cell": {"a": 2.986}, "sites": [["Ti", "1a", 0, 0, 0], ["Co", "1b", 0.5, 0.5, 0.5]]}}, "values": {"volume_Å3_per_atom": 13.34, "density_g_per_cm3": 6.65, "formation_energy_eV_per_atom": -0.408, "cohesive_energy_eV_per_atom": 5.11, "band_gap_eV": 0.0, "magnetic_order": "ferromagnetic", "net_spin_moment_μB_per_formula_unit": 0.89, "largest_atomic_spin_moment_μB": 1.4}, "notes_on_the_results": {"notes": ["Relaxed TiCo: space group Pm-3m, 2 atoms in the primitive cell, 13.34 Å³ per atom, 6.65 g/cm³", "Neighbours: Ti has 8 Co at 2.59 Å and 6 Ti at 2.99 Å. Co has 8 Ti at 2.59 Å and 6 Co at 2.99 Å.", "Formation energy: −0.408 eV per atom, from ω-Ti (space group P6/mmm, lower in r²SCAN than its usual form) and ferromagnetic fcc Co (space group Fm-3m, lower in r²SCAN than its usual form).", "Cohesive energy: 5.11 eV per atom, from free atoms. The elements' own are Ti 4.68, Co 4.73. The calculated values leave out spin–orbit coupling, which lowers the cohesive energy of this crystal by 0.06 eV per atom, to 5.05. That estimate has only the changes in the elements' own cohesive energies.", "Magnetism: ferromagnetic, with a net moment of 0.89 μB per formula unit (μ₀M = 0.389 T). The moments within atomic spheres, whose radii are about 0.4 of each atom's shortest bond and so grow with it, are Ti −0.27, Co 1.40 μB. The opposed moments on Ti are too small to count in the order's name, and over 0.5 μB they would make it ferrimagnetic.", "This is the lowest state found from seven collinear starts. On the structure relaxed from parallel spins, rougher runs with fewer k-points give the states these energies in meV per Co, by the share of Co–Co pairs that are opposed: parallel, 0; 1/6 at 2.99 Å, +38; 1/3 at 2.99 Å, +88; 2/3 at 2.99 Å, +126; all at 2.99 Å, +163. With each relaxed and with the full k-points, the best other state of short period lies 84 meV per Co higher. An order that turns over less often, as with two layers up and two down, or unevenly, as with one spin in four, lies closer to parallel spins, at +30 meV per Co with the full k-points, but isn't counted as the best other state. The list leaves out further states, from +133 up.", "Band gap (r²SCAN): none, so it is a metal. The density of states at the Fermi level, averaged over about 0.1 eV, is 0.58 per eV per atom. Its spin polarisation is 66%, in favour of the majority spin."]}, "run_times": {"this_calculation": ["r²SCAN single point, 8 runs: from 4 s (2 atoms, 500 k-points, spin-polarised) to 21 s (8 atoms, 512 k-points, spin-polarised, light settings) on 4 vCPUs, summing to 95 s.", "r²SCAN single point (8 atoms, 2,048 k-points, spin-polarised): 12 s on 16 vCPUs (AMD EPYC).", "r²SCAN relaxation, 4 runs (spin-polarised): from 9 s (2 atoms, 8,192 k-points, 4 steps) to 23 s (4 atoms, 810 k-points, 6 steps) on 4 vCPUs, summing to 52 s.", "r²SCAN relaxation, 2 runs (spin-polarised): 10 s (8 atoms, 392 k-points, 6 steps) and 20 s (4 atoms, 3,872 k-points, 5 steps) on 16 vCPUs.", "r²SCAN single point with band energies (2 atoms, 8,192 k-points, bands at 288 k-points, spin-polarised): 10 s on 4 vCPUs (Intel Xeon 6975P-C).", "Together these used 22 vCPU-minutes."]}}